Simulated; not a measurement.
{"formula": "Cu3Ag2Ga8", "space_group": "P2/m", "property": "optical response and colour of a metal", "method": {"name": "r²SCAN", "program": "dft", "known_error": "In our tests on 21 metals, its reflectance near 633 nm missed the measured one by 4 percentage points in the median, but by 19 to 28 in copper, TiN and AuAl₂, and in an earlier test by 38 in VN."}, "notes": ["The spectrum is that of independent particles, without local fields or spin–orbit coupling. The free electrons' damping isn't calculated, but taken as 0.1 eV. The transitions between bands are smeared by 0.1 eV, and their lifetimes, which would smooth peaks and dips, are left out.", "A reflectance is a flat surface's at normal incidence, and the colour is that of its mirror reflection in daylight. They and ε are means over polarisations. The film is free-standing and has that mean ε, and the sunlight is AM1.5G. The sphere is far smaller than the wavelength, and a value for a range is a mean over photon energy.", "r²SCAN puts the filled d bands of Cu too high, so any transitions from them begin too low, in a true metal by some tenths of an eV.", "The lowest plasmon is taken as the first energy at which ε₁ rises through zero with an ε₂ under 2, or under 5 if that zero is sharp. The strongest peak of energy loss can lie far higher. Over 8 eV ε₁ often grazes zero, so the plasmon can be many eV wide, and another zero could have counted. Its energy hasn't been tested against measurement."], "values": {"unscreened_plasma_energy_of_free_electrons_eV": 6.57, "least_unscreened_plasma_energy_over_polarisations_eV": 6.02, "polarisation_of_plasmon_and_onset": "in the direction in which the crystal conducts best", "lowest_plasmon_eV": 13.68, "interband_onset_eV": null, "reflectance_percent": {"450 nm": 75, "550 nm": 75, "633 nm": 76, "650 nm": 76}, "permittivity_at_633_nm": {"ε1": -23, "ε2": 30}, "interband_ε2": {"0.5 eV": 92, "0.75 eV": 69, "1 eV": 50, "1.25 eV": 43, "1.5 eV": 39, "2 eV": 28, "3 eV": 10, "5 eV": 4.4}, "plasmonic_quality_−ε1/ε2_at_633_nm": 0.78, "colour_CIELAB": {"L*": 90, "a*": 0, "b*": 0, "C*": 0}, "sunlight_absorbed_by_an_opaque_piece_percent": 23, "daylight_through_a_10_nm_film_percent": 14, "width_of_hyperbolic_range_eV": 0.0, "absorption_of_a_small_sphere_in_water_um2_per_um3": {"400 to 700 nm": 9.0, "700 to 1350 nm": 2.6}, "mean_interband_ε2_from_800_to_2500_nm": 56}, "structure": {"cell": {"a": 7.779, "b": 3.875, "c": 7.964, "beta": 116.58}, "sites": [["Cu", "1a", 0, 0, 0], ["Cu", "2n", 0.0414, 0.5, 0.7956], ["Ag", "2m", 0.471, 0, 0.6868], ["Ga", "2m", 0.1938, 0, 0.3467], ["Ga", "2m", 0.2925, 0, 0.9055], ["Ga", "2n", 0.1928, 0.5, 0.5802], ["Ga", "2n", 0.2661, 0.5, 0.1421]], "relaxed_in": "r²SCAN", "starting_structure": "a calculated one from the Alexandria database"}, "ground_state": {"method": "r²SCAN", "program": "dft", "energy_above_hull_meV_per_atom": 84, "magnetic_order": "none"}, "notes_on_the_results": {"notes": ["The free electrons' plasma energy is 6.57 eV (7.2 along b, 6.4 at 41° from c and 6.0 at 14° from a). The plasmon is given for light polarised in the direction in which the crystal conducts best. With the transitions between bands, the lowest plasmon lies at 13.68 eV, where that polarisation's ε₁ rises through zero and ε₂, with the free electrons' part, is 0.67.", "For light polarised in the direction in which the crystal conducts best, the ε₂ of the transitions between bands is already over 1 at 0.3 eV, the lowest energy that is looked at, so no onset is given. A clear window, in which it stays under 1 just above the plasmon, is looked for only where the plasmon lies under 5 eV.", "At 633 nm, depending on the polarisation, the reflectance runs from 73 to 78%, a contrast of 5 points.", "The absorption of a small sphere of it in water has no strong, clear peak between 0.5 and 5 eV, but rises to 113 μm² per μm³ by 5 eV. The sphere's plasmon needs ε₁ near −3.5 and a small ε₂."]}, "run_times": {"this_property": ["r²SCAN single point with independent-particle optics (13 atoms, 288 k-points, 144-point k-mesh for the optics, 168 bands, k·p interpolation between the k-points): 69 s on 16 vCPUs (Intel Xeon)."]}}